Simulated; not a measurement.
{"formula": "FeCo4", "space_group": "I4/m", "property": "plasma frequency and Fermi velocity", "method": {"name": "r²SCAN", "program": "The DFT code and BoltzTraP2 26.3.1", "known_error": "In our tests on 28 metals, its plasma frequencies missed the measured ones by 13% in the median and were mostly too high, most of all in the magnets Fe and FeSn, at 1.7 and 2.6 times the measured."}, "notes": ["The sums over the Fermi surface are at 300 K, without spin–orbit coupling. The plasma frequency is Drude's, unscreened. All electrons are taken to have one mean free path λ, which isn't calculated. Correlations that make electrons heavier are left out.", "These are the figures of the magnetic order that is given, and can change much with that order.", "The remaining notes are on the crystal's structure and ground state.", "r²SCAN puts the magnetic metals Cr, Fe and Co too low in energy beside many of their compounds, so one that has been made can seem unstable, most of all where that element is among its competing phases.", "r²SCAN can give a metal moments that are too large, or that the real one lacks, and can choose the wrong order."], "caution": "Some of these results are doubtful; see the notes after them.", "values": {"plasma_frequency_eV": 7.46, "rms_fermi_velocity_1e5_m_per_s": 5.74, "resistivity_times_mean_free_path_1e-16_ohm_m2": 6.72, "lowest_plasma_frequency_eV": 7.4, "highest_plasma_frequency_eV": 7.58, "resistivity_times_mean_free_path_along_best_axis_1e-16_ohm_m2": 6.07, "resistivity_times_mean_free_path_along_worst_axis_1e-16_ohm_m2": 7.11, "spin_polarisation_of_current_percent": 62}, "structure": {"cell": {"a": 6.297, "c": 2.809}, "sites": [["Fe", "2a", 0, 0, 0], ["Co", "8h", 0.2009, 0.3992, 0]], "relaxed_in": "r²SCAN", "starting_structure": "a calculated one from the Alexandria database"}, "ground_state": {"method": "r²SCAN", "program": "dft", "energy_above_hull_meV_per_atom": 7, "magnetic_order": "ferromagnetic"}, "notes_on_the_results": {"notes": ["The plasma frequency is 7.40 eV in the ab plane and 7.58 along c, with a root mean square of 7.46.", "The resistivity times λ is 7.11 × 10⁻¹⁶ Ω m² in the ab plane and 6.07 along c, with a harmonic mean of 6.72.", "The mean plasma frequency is 6.71 eV for the majority spin and 3.26 eV for the minority spin, which add in squares. In these sums the two spins have 0.13 and 0.59 states per eV and atom, with root-mean-square velocities of 12.1 and 2.77 × 10⁵ m/s. With one relaxation time, the current's spin polarisation is 62%, in favour of the majority spin.", "A check of the slopes at some points suggests that the interpolation makes the plasma frequency about 5% too low."]}, "run_times": {"this_property": ["r²SCAN single point with band energies, 34 runs (5 atoms, 1,536 k-points, spin-polarised): from 10 s (bands at 181 k-points) to 19 s (bands at 584 k-points) on 16 vCPUs (AMD EPYC), summing to 8.3 min.", "BoltzTraP2, band interpolation and Boltzmann transport, 3 runs (5 atoms): from 24 s (12 bands, 181 irreducible k-points) to 36 s (12 bands, 1,311 irreducible k-points) on 4 vCPUs (Intel Xeon), summing to 89 s.", "BoltzTraP2, band interpolation and Boltzmann transport, 2 runs (5 atoms, 13 bands): 86 s (4,088 irreducible k-points) and 12 min (12,466 irreducible k-points) on 32 vCPUs.", "Together these used 9.3 vCPU-hours."]}}